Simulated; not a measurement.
{"formula": "ZrO2", "space_group": "Pca2_1", "property": "shifts of the vibrations at Γ with pressure", "method": {"name": "harmonic modes at Γ, from force constants by perturbation theory in r²SCAN, in cells with 2% less and more volume, with the shape and atoms relaxed", "program": "The DFT code, with our own scripts for the modes and their slopes", "known_error": "In our tests on 14 insulators without moments, half of 62 measured slopes, all under 10 cm⁻¹ per GPa, were met within 0.4, and nine in ten within 1.1."}, "notes": ["A Grüneisen parameter is −d ln ν/d ln V, and a slope is that times the frequency over the bulk modulus, both at zero pressure and 0 K.", "In our tests, two codes' Grüneisen parameters differed by up to 0.15 for lines above 170 cm⁻¹, and mostly by up to 0.4 for those from 90 to 150, and none under 90 was compared. For a line near 90 cm⁻¹ that pressure softens fast, they were −5.9 and −4.4.", "Polar modes are taken at their transverse frequencies.", "The remaining notes are on the crystal's structure and ground state.", "The gap in r²SCAN is typically 20 to 30% too narrow, by our tests."], "values": {"highest_mode_slope_cm-1_per_GPa": 3.2, "highest_mode_gruneisen_parameter": 0.91, "least_gruneisen_parameter_of_modes_from_50_cm-1": 0.32, "modes": [{"frequency_cm-1": 121, "symmetry": "A1", "allowed_in": "Raman and infrared", "gruneisen_parameter": 2.0, "slope_cm-1_per_GPa": 1.2, "kinetic_energy_and_motion": "O 77%, Zr 23%"}, {"frequency_cm-1": 186, "symmetry": "A1", "allowed_in": "Raman and infrared", "gruneisen_parameter": 1.39, "slope_cm-1_per_GPa": 1.3, "kinetic_energy_and_motion": "Zr 83%, O 17%"}, {"frequency_cm-1": 286, "symmetry": "A1", "allowed_in": "Raman and infrared", "gruneisen_parameter": 3.32, "slope_cm-1_per_GPa": 4.7, "kinetic_energy_and_motion": "O 88%"}, {"frequency_cm-1": 317, "symmetry": "A1", "allowed_in": "Raman and infrared", "gruneisen_parameter": 3.18, "slope_cm-1_per_GPa": 4.9, "kinetic_energy_and_motion": "O 79%, Zr 21%; stretches Zr–O"}, {"frequency_cm-1": 353, "symmetry": "A1", "allowed_in": "Raman and infrared", "gruneisen_parameter": 2.0, "slope_cm-1_per_GPa": 3.5, "kinetic_energy_and_motion": "O 96%"}, {"frequency_cm-1": 375, "symmetry": "A1", "allowed_in": "Raman and infrared", "gruneisen_parameter": 0.32, "slope_cm-1_per_GPa": 0.6, "kinetic_energy_and_motion": "Zr 72%, O 28%"}, {"frequency_cm-1": 445, "symmetry": "A1", "allowed_in": "Raman and infrared", "gruneisen_parameter": 1.42, "slope_cm-1_per_GPa": 3.1, "kinetic_energy_and_motion": "O 90%; stretches Zr–O"}, {"frequency_cm-1": 565, "symmetry": "A1", "allowed_in": "Raman and infrared", "gruneisen_parameter": 1.54, "slope_cm-1_per_GPa": 4.2, "kinetic_energy_and_motion": "O 99%; stretches Zr–O"}, {"frequency_cm-1": 663, "symmetry": "A2", "allowed_in": "Raman", "gruneisen_parameter": 1.41, "slope_cm-1_per_GPa": 4.5, "kinetic_energy_and_motion": "O 100%; stretches Zr–O"}, {"frequency_cm-1": 724, "symmetry": "B2", "allowed_in": "Raman and infrared", "gruneisen_parameter": 0.91, "slope_cm-1_per_GPa": 3.2, "kinetic_energy_and_motion": "O 99%; stretches Zr–O"}], "other_modes_as_cm-1_and_gruneisen_parameter": [[167, 3.0], [169, 2.1], [183, 2.79], [187, 1.95], [194, 1.73], [229, 2.83], [252, 2.76], [291, 2.26], [302, 2.46], [305, 1.0], [331, 2.09], [341, 1.52], [389, 1.23], [390, 1.11], [393, 0.69], [463, 1.55], [469, 0.83], [510, 0.77], [536, 1.15], [562, 1.31], [612, 0.98], [632, 1.38], [680, 0.99]], "bulk_modulus_GPa": 205, "percent_change_of_axes_for_1_percent_of_volume": {"a": 0.37, "b": 0.29, "c": 0.35}}, "measured": ["Measured on ZrO2 (ZrO2 type, 7-coordinated, P21/c): bulk modulus 210 GPa."], "structure": {"cell": {"a": 5.287, "b": 5.073, "c": 5.098}, "sites": [["Zr", "4a", 0.0306, 0.2335, 0], ["O", "4a", 0.1341, 0.4322, 0.3584], ["O", "4a", 0.2294, 0.9636, 0.7512]], "relaxed_in": "r²SCAN", "starting_structure": "a calculated one from the Materials Project"}, "ground_state": {"method": "r²SCAN", "program": "dft", "energy_above_hull_meV_per_atom": 17, "magnetic_order": "none"}, "notes_on_the_results": {"notes": ["A separate calculation of its harmonic spectrum, by frozen waves, found no imaginary mode at its own wavevectors.", "The remaining notes are on the crystal's structure and ground state.", "The crystal lies 17 meV per atom above another structure of this formula, a measured one (COD 2300296) in space group P2_1/c."]}, "run_times": {"this_property": ["r²SCAN relaxation in a fixed cell, 8 runs (12 atoms, 300 k-points): from 11 s (1 step) to 40 s (6 steps) on 16 vCPUs, summing to 3.0 min.", "r²SCAN DFPT Γ-point phonons with their ground state, 3 runs (12 atoms, 72 k-points): 67 s to 1.7 min each on 16 vCPUs (AMD EPYC), summing to 4.0 min.", "Together these used 1.8 vCPU-hours."]}}